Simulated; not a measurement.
{"formula": "K4CrNp3S8", "space_group": "R-3m", "property": "refractive index and optical absorption", "method": {"name": "r²SCAN+rVV10 by independent particles, moved to HSE06's gap, without excitons, local fields, phonons or spin–orbit coupling", "program": "dft"}, "notes": ["HSE06 can open a false gap in a magnetic chalcogenide, pnictide or intermetallic compound of V, Cr, Fe, Co or Ni that is really a metal, or make a real gap far too wide: in one of our tests three times the measured one.", "The remaining notes are on the crystal's structure and ground state.", "A partly filled 5f shell has several states in r²SCAN, and a calculation can end in one that is up to 0.1 eV per atom above the lowest, with another gap and another ranking of the magnetic orders.", "The ground state's moments on neptunium are the spins alone, without the orbital moments that spin–orbit coupling brings. The real moments on neptunium, and their order, may be quite different, or they may vanish.", "r²SCAN puts the filled 5f levels of neptunium too high and the empty ones too low, so the real gap may be much wider than r²SCAN's.", "r²SCAN+rVV10 can choose the wrong magnetic order, or give one to a crystal that really has none."], "caution": "Some of these results are doubtful; see the notes after them.", "values": {"refractive_index_at_589_nm": null, "onset_of_direct_absorption_at_1_per_μm_eV": null}, "structure": {"cell": {"a": 8.014, "c": 21.855}, "sites": [["K", "3a", 0, 0, 0], ["K", "9e", 0.5, 0, 0], ["Cr", "3b", 0, 0, 0.5], ["Np", "9d", 0.5, 0, 0.5], ["S", "6c", 0, 0, 0.2376], ["S", "18h", 0.1567, 0.8433, 0.5665]], "relaxed_in": "r²SCAN+rVV10", "starting_structure": "a calculated one from the Alexandria database"}, "ground_state": {"method": "r²SCAN+rVV10", "program": "dft", "energy_above_hull_meV_per_atom": 50, "magnetic_order": "ferromagnetic", "kind_of_order_is_decided_in_this_method": false}, "notes_on_the_results": {"notes": ["The unshifted direct gap is under 0.15 eV. The dipoles grow as one over that gap, and a shift doesn't shrink them, so the absorption near the edge can be far too high. So none of the figures in these notes is given as a value.", "Optical spectrum by independent particles, in the DFT code with r²SCAN+rVV10, without excitons, local fields, phonons or spin–orbit coupling. Every transition is moved up by 0.61 eV, which makes the least direct gap 0.68 eV, as in HSE06. The band gap in HSE06 is 0.56 eV, and without phonons nothing is absorbed between the two. The calculated cell is nearly 4 copies of a smaller one, whose bands it folds together, so the least direct gap here may be an indirect gap of that smaller cell.", "The transition across r²SCAN+rVV10's least direct gap, at Γ in this cell's folded zone, is forbidden or nearly so: its Kane energy 2|p|²/m is under 0.01 eV. The first one at that point whose mean Kane energy is 1 eV or more lies 2.85 eV higher.", "Averaged over polarisations, absorption reaches 1 per μm (10⁴ cm⁻¹) at 0.99 eV, which is 0.43 eV above the band gap of 0.56 eV, and 10 per μm at 1.13 eV. At 589 nm (2.10 eV) it is 13 per μm. Direct absorption that is under 1 per μm, but can still matter in a thick piece, begins at the least direct gap of 0.68 eV.", "Some polarisation reaches 1 per μm at 0.98 eV, and at 1.74 eV all of them do, a spread of 0.76 eV. By axis, it is first reached at 0.98 eV across c and 1.74 eV along c.", "Up to 8 eV, the mean ε₂, smoothed by 0.1 eV, has peaks of 8.3 at 1.3 eV and 5.7 at 5.2 eV.", "With the ions held, the mean permittivity is 8.09 in the static limit, for a long-wave index of 2.84 and a birefringence of 0.890. At 589 nm the mean refractive index is 2.00 (1.88 across c and 2.33 along c), with a birefringence of 0.447. That photon's energy lies above the direct gap, so the index there is the real part of a complex one, and can change fast with the wavelength. The mean index rises by 0.1855 from 656 to 486 nm, for an Abbe number of 5.5, which doesn't count, since the crystal absorbs at or near those wavelengths.", "Sunlight (AM1.5G) offers 64.2 mA/cm² above the band gap of 0.56 eV, of which a film 500 nm thick on a mirror, with no reflection at its front, absorbs 53.5 by direct transitions. With only the radiative loss of a perfect absorber with that gap, the film's efficiency would be 14.5%.", "The shift exceeds the gap that it corrects, so the strength of the absorption near the edge is uncertain. In a magnet one shift for all transitions is crude, and those within an ion's own shell, which colour many such crystals, are missing. With Np, spin–orbit coupling could lower the edge by anything from almost nothing to about 1.2 eV, and no value from this spectrum is corrected for that. If p, d or f levels of Np form a band edge, spin–orbit coupling mixes them, which can brighten a weak or forbidden transition, though not one that parity forbids, and can shrink the spread between polarisations. r²SCAN+rVV10 misplaces the f levels of Np, so the transitions from or to them are unreliable.", "The remaining notes are on the crystal's structure and ground state.", "The magnetic order is undecided, since the lowest states are too close to rank with confidence.", "The Cr ions lie on a symmetry axis and, by a rough count from the net moment, may have their d level partly filled, and no run started from a Jahn–Teller distortion that alternates from ion to ion. So r²SCAN+rVV10 could have missed a gap that needs such a distortion, or an order of the orbitals or charges."], "on_the_method": {"known_error": "Our tests don't cover a spectrum that fails its checks."}}, "run_times": {"this_property": ["HSE06 single point with band energies, 3 runs (16 atoms, 25 k-points, spin-polarised): from 6.3 min (bands at 3 k-points) to 10 min (bands at 9 k-points) on 16 vCPUs (Intel Xeon), summing to 26 min.", "PBEsol+U single point, 6 runs (16 atoms, 2×2×2 k-mesh, spin-polarised): 19 s to 5.4 min each on 4 vCPUs (Intel Xeon), summing to 17 min.", "PBEsol+U search for the lowest filling of the orbitals (16 atoms, 2×2×2 k-mesh, spin-polarised, light settings): 14 min on 4 vCPUs (Intel Xeon).", "r²SCAN+rVV10 single point with independent-particle optics, 2 runs (16 atoms, 784 k-points, spin-polarised): 3.4 min (1 k-point for the optics, 62 empty bands) and 25 min (115 empty bands, k·p interpolation between the k-points) on 16 vCPUs.", "Together these used 17 vCPU-hours."]}}